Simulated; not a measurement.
{"film": "amorphous InGaZnO₄ of low density (4.75 g/cm³)", "defect": "an oxygen vacancy", "method": "Plane-wave PAW DFT in VASP 6.6.1, with the potentials In_d, Ga_d_GW, Zn, O and H, at 450 eV, in a periodic amorphous cell of about 72 metal atoms, made self-consistent at the one k-point (¼, ¼, ¼). Each run begins with a rough one in PBEsol, which in a charged cell gives a BRMIX warning, as it starts from neutral atoms. Every run is a single point at a structure that r²SCAN relaxed in our DFT code, in a cell that a learned potential had quenched. A defect's structure is a minimum from a search about one site. It needn't be the lowest there, nor its charge the stable one. The cell has one defect for about 100 O, and a uniform background cancels any charge. Its O are matched to the perfect film's by the least movement, which also names any vacant site, and a distance from the defect is from the nearest of that site and its H. r²SCAN and LAK are meta-GGAs, and HSE06 is a screened hybrid. A hyperfine coupling, as ESR or ENDOR sees it, is between the cell's one unpaired electron and a nucleus, with the atoms at rest, scalar relativity and no spin–orbit coupling. It has an isotropic (Fermi contact) part and a dipolar one, and its principal values include both. The core's polarisation is included for O, and left out for the metals. The nuclear g-factors are 5.586 for ¹H, −0.758 for ¹⁷O, 1.231 for ¹¹⁵In, 1.344 for ⁶⁹Ga and 0.350 for ⁶⁷Zn, from PySCF's table. An atom's spin is that within its own sphere, so the atoms' spins add up to less than one, and H's small sphere holds only about 37% of a neutral H atom's. The spread is the share of the atoms over which the spin lies, by the participation ratio of their spins' sizes. The pattern's standard deviation is that in field of all the ESR lines together, resolved splittings included, from the couplings of all the cell's In, Ga and H, taken as those isotopes, over all directions, at a g of 2 and in a much greater field. It isn't one line's width, and where one nucleus gives most of it, ESR may see separate lines. In, Ga and Zn count as bonded to O within 2.65, 2.35 and 2.5 Å, and to H within 2.45, 2.2 and 2.25, and H to O within 1.3.", "film's_making": "The film is modelled by 8 cubic, periodic and stoichiometric cells of 168 atoms, with no surface and no hydrogen of their own. A learned potential cooled each from a melt, at 10 K/ps from 1,900 to 700 K, in a swollen box that it then released, which left it less dense, with wider voids. r²SCAN relaxed the cells to zero pressure, though a cube keeps a shear stress of about 1 GPa, and aged them: it put a vacancy (neutral, and +2) or a proton at each O, or a hydride beside each metal atom, relaxed, undid that and relaxed again, and kept any form that was over 0.04 eV lower with no O–O or metal–metal bond. A wider search can still find lower ones. A sputtered or ALD film isn't made so, and its structure may differ.", "known_errors": "Such a form is almost never the stable one, and many sites have none. Of about 2,100, 99% lay over the mean of the two neighbouring charges in HSE06, and a neutral H atom by 1.7 to 3.2 eV. In eight small radicals in r²SCAN, each element's largest principal values were on average within 3% of those of PySCF with all electrons. In another, whose spin lies in a p orbital of O, r²SCAN's isotropic part there was 50% too large, and HSE06's 4%. At a Zn with spin in its d shell, the core's term that is left out can exceed the isotropic coupling. In six defects' cells in r²SCAN, four k-points moved the largest isotropic coupling by at most 3%, though in three the gap closed, so a larger cell, which wasn't tried, might not hold the electron so. LAK's and HSE06's values are at r²SCAN's structure, and would differ at their own. No second code has repeated a film.", "lab_check": "Against the largest principal values at ten nuclei, of interstitial Zn in ZnSe, H in CaF₂, muonium in MgO and the radicals ZnH, GaO and InO, HSE06's median miss was 5%, with eight within 30%, which passes our bars of 15% and three quarters. r²SCAN's was 5%, and LAK's 6%. But the only Ga and In among them, in GaO and InO, were 46 and 68% too small in HSE06, 30 and 44% in r²SCAN, and 10 and 12% in LAK. We found no measured coupling of a vacancy, or in a film.", "series": "Hyperfine couplings: oxygen vacancies in amorphous InGaZnO₄ of low density (4.75 g/cm³)", "cell": {"name": "cell 1, site 100", "atoms_with_no_defect": "In24 Ga24 Zn24 O96", "side_Å": 13.92, "film's_density_g/cm³": 4.75}, "charge": "+1", "metals_about_the_vacant_site_in_the_perfect_film": "InGaZn2", "atoms_within_4_Å_of_the_defect_or_described_below,_by_their_numbers_in_this_cell,_xyz_in_Å": "the vacant site: 0.00 0.00 0.00; O 113: 1.61 -0.67 -0.26; Zn 67: -0.02 1.49 1.43; Ga 26: 0.48 -2.10 -0.19; In 8: 1.50 1.04 -1.50; O 155: 1.54 2.10 0.36; O 105: 0.88 0.01 2.49; O 79: -1.28 -2.26 -0.70; Zn 53: -1.57 -0.03 -2.44; Zn 58: 2.24 -1.04 1.56; O 137: -1.96 1.58 1.68; O 151: 0.63 -2.52 1.63; O 93: -2.46 1.20 -1.42; O 156: -1.93 -1.14 2.49; Ga 46: -0.18 -1.49 3.14; O 164: -0.55 -1.26 -3.24; In 4: -2.73 -2.22 0.85; O 90: 1.22 -3.03 -1.65; In 16: -3.69 1.46 0.40; Ga 25: 4.75 2.50 -1.53", "electrons": "one more than O²⁻, OH⁻, H⁻ and H₂ need", "spin's_spread": {"r²SCAN": 0.025, "LAK": 0.025, "HSE06": 0.021}, "atom_with_the_most_spin_in_its_sphere": {"r²SCAN": "In 8", "LAK": "In 8", "HSE06": "In 8"}, "nuclei,_which_are_any_H_and_the_atoms_with_the_most_spin_or_contact_density": [{"nucleus": "¹¹⁵In of atom 8", "neighbours": "O at 2.11, 2.11 and 2.14 Å; nearest metal Zn at 3.33 Å", "from_the_defect_Å": 2.36, "in_the_perfect_film": "O at 2.10, 2.10, 2.14, 2.17 and 2.26 Å; nearest metal Ga at 3.03 Å", "moved_from_there_Å": 0.57, "spin_in_s,_p_and_d": {"r²SCAN": "0.210 0.096 -0.002", "LAK": "0.221 0.099 -0.007", "HSE06": "0.245 0.095 0.002"}, "isotropic_coupling_MHz": {"r²SCAN": 6658, "LAK": 6823, "HSE06": 6998}, "principal_values_MHz": {"r²SCAN": [6564, 6567, 6843], "LAK": [6723, 6726, 7021], "HSE06": [6898, 6901, 7194]}}, {"nucleus": "¹⁷O of atom 113", "neighbours_(and_how_many_O_each_metal_has)": "Ga at 1.83 Å (4 O), Zn at 1.96 Å (4 O), In at 2.11 Å (3 O)", "from_the_defect_Å": 1.76, "in_the_perfect_film": "Zn at 1.99 Å (4 O), Ga at 2.04 Å (5 O), In at 2.17 Å (5 O), In at 2.30 Å (5 O)", "moved_from_there_Å": 0.94, "spin_in_s,_p_and_d": {"r²SCAN": "0.008 0.056 0.000", "LAK": "0.008 0.058 0.000", "HSE06": "0.009 0.057 0.000"}, "isotropic_coupling_MHz": {"r²SCAN": -70.3, "LAK": -70.5, "HSE06": -75.4}, "principal_values_MHz": {"r²SCAN": [-59.0, -59.6, -92.2], "LAK": [-59.8, -60.5, -91.1], "HSE06": [-63.6, -64.3, -98.3]}}, {"nucleus": "¹⁷O of atom 164", "neighbours_(and_how_many_O_each_metal_has)": "Zn at 1.79 Å (3 O), Ga at 1.87 Å (4 O), In at 2.39 Å (6 O)", "from_the_defect_Å": 3.52, "in_the_perfect_film": "Ga at 1.84 Å (4 O), Zn at 1.94 Å (4 O), In at 2.14 Å (5 O)", "moved_from_there_Å": 1.7, "spin_in_s,_p_and_d": {"r²SCAN": "0.002 0.042 0.000", "LAK": "0.003 0.046 0.000", "HSE06": "0.003 0.037 0.000"}, "isotropic_coupling_MHz": {"r²SCAN": -20.4, "LAK": -23.2, "HSE06": -20.2}, "principal_values_MHz": {"r²SCAN": [-12.1, -12.2, -37.0], "LAK": [-14.6, -14.9, -40.0], "HSE06": [-12.6, -12.7, -35.2]}}, {"nucleus": "⁶⁷Zn of atom 53", "neighbours": "O at 1.79, 1.82 and 2.27 Å; nearest metal Zn at 2.90 Å", "from_the_defect_Å": 2.9, "in_the_perfect_film": "O at 1.89, 1.94, 1.95 and 2.21 Å; nearest metal Ga at 2.89 Å", "moved_from_there_Å": 0.95, "spin_in_s,_p_and_d": {"r²SCAN": "-0.005 0.001 0.016", "LAK": "-0.007 0.000 0.017", "HSE06": "-0.004 0.002 0.013"}, "isotropic_coupling_MHz": {"r²SCAN": -24.1, "LAK": -29.8, "HSE06": -20.2}, "principal_values_MHz": {"r²SCAN": [-22.0, -22.8, -27.6], "LAK": [-27.4, -28.4, -33.5], "HSE06": [-18.2, -19.0, -23.3]}}, {"nucleus": "⁶⁷Zn of atom 58", "neighbours": "O at 1.91, 1.96, 1.96 and 2.19 Å; nearest metal Ga at 2.69 Å", "from_the_defect_Å": 2.92, "in_the_perfect_film": "O at 1.89, 1.91, 1.99 and 2.15 Å; nearest metal Ga at 2.69 Å", "moved_from_there_Å": 0.34, "spin_in_s,_p_and_d": {"r²SCAN": "0.004 0.004 0.003", "LAK": "0.004 0.004 0.003", "HSE06": "0.004 0.004 0.002"}, "isotropic_coupling_MHz": {"r²SCAN": 19.4, "LAK": 17.5, "HSE06": 17.5}, "principal_values_MHz": {"r²SCAN": [18.0, 18.8, 21.2], "LAK": [16.1, 16.9, 19.4], "HSE06": [16.3, 16.9, 19.3]}}, {"nucleus": "⁶⁹Ga of atom 25", "neighbours": "O at 1.84, 1.84, 1.85 and 1.85 Å; nearest metal Ga at 2.88 Å", "from_the_defect_Å": 5.58, "in_the_perfect_film": "O at 1.84, 1.84, 1.85 and 1.85 Å; nearest metal Ga at 2.88 Å", "moved_from_there_Å": 0.06, "spin_in_s,_p_and_d": {"r²SCAN": "0.004 0.004 0.001", "LAK": "0.004 0.004 0.001", "HSE06": "0.004 0.004 0.001"}, "isotropic_coupling_MHz": {"r²SCAN": 78.4, "LAK": 72.7, "HSE06": 70.4}, "principal_values_MHz": {"r²SCAN": [75.3, 75.4, 84.5], "LAK": [69.4, 69.5, 79.3], "HSE06": [67.2, 67.4, 76.7]}}], "ESR_pattern's_standard_deviation_mT": {"whole": {"r²SCAN": 683.4, "LAK": 700.3, "HSE06": 718.2}, "without_the_nucleus_that_adds_most": {"r²SCAN": 8.4, "LAK": 6.5, "HSE06": 5.9}}, "run_times": ["r²SCAN single point with spin, and hyperfine couplings, in VASP (167 atoms): 3,142 s on 16 vCPUs (Intel Xeon).", "LAK single point with spin, and hyperfine couplings, in VASP (167 atoms): 2,011 s on 16 vCPUs (Intel Xeon).", "HSE06 single point with spin, and hyperfine couplings, in VASP (167 atoms): 3,967 s on 32 vCPUs (AMD EPYC)."]}